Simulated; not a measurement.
{"formula": "PbUO4", "space_group": "Pbcm", "property": "point defect", "of": {"defect": "Tl on Pb's site"}, "method": {"name": "HSE06 supercell at one k-point, with the atoms held where r²SCAN left them after a search in PBEsol, and corrected for its size", "program": "VASP 6.6.1, with our DFT code for the band gap and the permittivities, and pydefect 0.10.1 for the correction"}, "notes": ["Charges from +1 to −1 were calculated, in a supercell of 48 atoms whose images lie 9.7 Å apart. There, at one mean-value k-point, away from Γ, VASP relaxed nine defect structures with PBEsol, and then, with r²SCAN, the best at each charge that the defect held. A relaxation stops, often at its first step in the second functional, once it is predicted to gain under 4 meV more in the first or 8 meV in the second, and that gain is counted. One that runs out of steps may have up to 50 meV left. The size correction (after Kumagai and Oba) uses a static permittivity of 24 to 52 by axis.", "Only the nearest neighbours are listed, so longer bonds may be left out.", "In such a compound of Pb, HSE06's gap may be too wide as well as too narrow, and the levels' depths err with it.", "The remaining notes are on the crystal's structure and ground state.", "Where empty 5f levels set the gap, that in r²SCAN can be far narrower than a hybrid functional's, and we haven't tested it against measurement.", "With spin–orbit coupling a gap in r²SCAN is usually too narrow, so it needn't be nearer the real one than the gap without."], "structure": {"cell": {"a": 5.586, "b": 7.98, "c": 8.248}, "sites": [["Pb", "4d", 0.4947, 0.2049, 0.25], ["U", "4a", 0, 0, 0], ["O", "4c", 0.8425, 0.25, 0], ["O", "4d", 0.1357, 0.0395, 0.25], ["O", "8e", 0.2963, 0.0863, 0.5782]], "relaxed_in": "r²SCAN", "starting_structure": "a calculated one from the Materials Project"}, "values": {"host_band_gap_eV": 3.14, "stable_charges": [1, -1], "transition_levels": [{"charges": "+1/-1", "above_valence_band_eV": 0.99, "below_conduction_band_eV": 2.14}]}, "ground_state": {"method": "r²SCAN", "program": "our DFT code", "energy_above_hull_meV_per_atom": 0, "magnetic_order": "none"}, "notes_on_the_results": {"notes": ["VASP then ran HSE06 on three of the defect's structures and on the perfect cell, with the atoms held. Those are the states that were stable in r²SCAN or might become so, and the hybrid hasn't tested any other charge. The valence-band top is the perfect cell's highest level, moved by r²SCAN's step from its k-point to the true top, and the gap of 3.1 eV is HSE06's by our DFT code. These values leave out spin–orbit coupling, which narrows the ground state's gap by 0.31 eV.", "As the Fermi level rises through the gap, the defect's charge goes from +1 to −1. (+1/−1) lies 0.99 eV above the valence-band top and 2.14 eV below the conduction-band bottom. It takes more than one electron at once (negative U), and there the charge 0 lies 0.34 eV higher.", "Counting from the valence-band top, the study from r²SCAN's energies, in the same gap, has (+1/−1) at 0.93 eV.", "At a charge of −1, it has 9 O at 2.65 to 3.17 Å, where Pb had 9 O at 2.40 to 3.07 Å. At a charge of +1, it has 5 O at 2.27 to 2.36 Å, where Pb had 5 O at 2.40 to 2.86 Å.", "At a charge of +1 at least one starting structure didn't settle, or rearranged the whole cell, and is left out. Spin–orbit coupling is left out, and could move a level in the 6p shell of Tl by half an eV or more, though hardly one in its 6s shell. Much of the conduction-band bottom lies on U, whose 5f levels r²SCAN misplaces, so the defect's levels are less sure than usual."], "on_the_method": {"known_error": "Only two deep acceptors' levels were checked, which were 0.06 and 0.13 eV deeper than measured."}}, "run_times": {"this_property": ["Our DFT code, r²SCAN single point (24 atoms, 24 k-points): 27 s on 4 vCPUs (AMD EPYC).", "Our DFT code, HSE06 single point (24 atoms, 36 k-points): 97 s on 16 vCPUs (AMD EPYC).", "Our DFT code, r²SCAN single point with band energies (24 atoms, 54 k-points, bands at 4 k-points): 12 s on 4 vCPUs (AMD EPYC).", "Our DFT code, r²SCAN DFPT Γ-point phonons, permittivity and Born charges with their ground state (24 atoms, 48 k-points, 192-point k-mesh for the field's response in a reduced basis): 17 min on 16 vCPUs (AMD EPYC).", "pydefect, finite-size charge corrections, 11 runs: 2 to 3 s each on 4 vCPUs, summing to 27 s.", "Its runs, timed or not, include those on the perfect crystal, and the semilocal search for the defect's structures."]}}